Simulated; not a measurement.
{"formula": "SrMg2N2", "space_group": "P-3m1", "property": "point defect", "of": {"defect": "S on N's site"}, "method": {"name": "r²SCAN supercell at one k-point, searched from several starting structures in PBEsol, corrected for its size, and set against HSE06's band edges", "program": "VASP 6.6.1, with our DFT code for the band edges and the permittivity, and pydefect 0.10.1 for the correction", "known_error": "Twenty donors' levels were 0.15 eV from measured ones on average, but the seven deeper than 0.1 eV were 0.4 off and the worst 1.4; formation energies were 0.5 eV off for Schottky and Frenkel pairs, nearly all in halides, and a like calculation of neutral oxygen vacancies was 0.8 eV off."}, "notes": ["Charges from +1 to −1 were calculated, in a supercell of 60 atoms whose images lie 9.6 Å apart. There, at one mean-value k-point, away from Γ, VASP relaxed eight defect structures with PBEsol, and then, with r²SCAN, the best at each charge that the defect held. A relaxation stops, often at its first step in the second functional, once it is predicted to gain under 4 meV more in the first or 8 meV in the second, and that gain is counted. One that runs out of steps may have up to 50 meV left. The size correction (after Kumagai and Oba) uses a static permittivity of 14.4 to 19.1 by axis.", "Aligned by the mean electrostatic potential, HSE06's valence-band top lies 0.55 eV below r²SCAN's, and its conduction-band bottom 0.06 eV below r²SCAN's, whose gap is 2.41 eV with the supercell's settings. Unless it is said below, a deep level stays put while those edges move, so its depth changes by that edge's shift.", "N₂ is taken as no richer than at 1000 K and 1 bar, and all else is at 0 K.", "The remaining notes are on the crystal's structure and ground state.", "The gap in r²SCAN is typically 20 to 30% too narrow, by our tests."], "caution": "Some of these results are doubtful; see the notes after them.", "values": {"host_band_gap_eV": 2.91, "stable_charges": [1, 0], "transition_levels": [{"charges": "+1/0", "above_valence_band_eV": 2.9, "below_conduction_band_eV": 0.01, "kind": "shallow donor"}], "formation_energy_with_fermi_level_at_valence_band_top_eV": {"+1": 0.31, "0": 3.21}, "formation_energy_with_fermi_level_in_mid_gap_eV": 1.77, "growth_for_these_energies": {"favours_the_defect": "most", "chemical_potentials_from_elements_at_0_K_eV": {"S": -4.69, "N": -1.58}, "in_equilibrium_with": ["solid Mg₃N₂ from the Materials Project", "solid Sr₂N from the Materials Project", "solid SrS from the Materials Project"]}}, "structure": {"cell": {"a": 3.612, "c": 6.346}, "sites": [["Sr", "1a", 0, 0, 0], ["Mg", "2d", "1/3", "2/3", 0.3694], ["N", "2d", "1/3", "2/3", 0.7195]], "relaxed_in": "r²SCAN", "starting_structure": "a calculated one from the Materials Project"}, "ground_state": {"method": "r²SCAN", "program": "our DFT code", "energy_above_hull_meV_per_atom": 0, "magnetic_order": "none"}, "notes_on_the_results": {"notes": ["The level (+1/0) is shallow: no deeper state of its electron was found by a search that began in PBEsol, and a hydrogen-like model with a calculated band mass of 0.24 free-electron masses binds it by roughly 0.013 eV.", "At a charge of +1, it has 4 Mg at 2.45 Å and 3 Sr at 2.83 Å, where N had 4 Mg at 2.16 to 2.22 Å and 3 Sr at 2.74 Å.", "At a charge of −1 the extra electrons spread widely from each of the search's usual starting structures that settled in PBEsol, whose conduction band lies too low. So four distorted starting structures were relaxed again at a k-point where that band lies 0.12 eV higher. None gave a settled structure with those electrons localised in the gap. A DX centre isn't ruled out.", "Only the nearest neighbours are listed, so longer bonds may be left out. HSE06 often makes so wide a gap too narrow, by a few tenths of an eV or, in the widest, by over 2 eV, so levels may lie further from one edge or both than is given, and one just inside the true gap may be missed. The edges' error also passes into the formation energies of charged states, and of those with a shallow or localised carrier."]}, "run_times": {"this_property": ["Our DFT code, r²SCAN single point (5 atoms, 196 k-points): 7 s on 4 vCPUs (Intel Xeon).", "Our DFT code, HSE06 single point with band energies (5 atoms, 196 k-points, bands at 3 k-points): 18 s on 16 vCPUs (AMD EPYC).", "Our DFT code, r²SCAN single point with band energies (5 atoms, 288 k-points, bands at 4 k-points): 7 s on 4 vCPUs (Intel Xeon).", "Our DFT code, r²SCAN DFPT Γ-point phonons, permittivity and Born charges with their ground state (5 atoms, 243 k-points, further k-points of its own for the field's response): 26 s on 4 vCPUs (AMD EPYC).", "pydefect, finite-size charge corrections, 7 runs: 2 to 3 s each on 4 vCPUs (AMD EPYC), summing to 15 s.", "Its runs, timed or not, include those on the perfect crystal, and any on an element, but not those behind its hull of competing phases."]}}